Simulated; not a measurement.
{"formula": "Rb2UO2I4", "space_group": "C2/m", "property": "orbital make-up of the electronic states", "method": {"name": "r²SCAN+rVV10, with Löwdin's projections of the states", "program": "our DFT code", "known_error": "In our tests on 61 crystals, our DFT code and VASP agreed within 0.05 eV on a centre and 1 point on a share nine times in ten, but another choice of orbitals often changes a share by 10 to 60% of itself, and typically moves a centre by 0.1 eV, or by 0.3 for an early metal's d and 0.7 for a metal's p."}, "notes": ["Our DFT code projects the states on free atoms' orbitals, made orthogonal by Löwdin's method, and our own script averages over energy, so counts and shares are approximate.", "A shell's centre is the mean energy of the middle 80% of its filled states, over all its element's atoms, and its marks are the means around their 10% and 90% points. Its count includes its share of the bonds, so a formally empty shell has one too.", "What a shell has below the lowest energy that is counted, as in the 2s bands of N, O and F, is left out, so its count can be short.", "Energies are from the valence-band top, and states are counted down to −12 eV, or −17 for Rb 4p. A shell may have gaps between its marks, so its centre is a mean and needn't be a level. Weight in a distant band can pull a mark far out, and the centre too.", "In reality the 5f states of U are much changed by spin–orbit coupling and by correlation, which are left out, so their figures are only a rough guide.", "The shares of the highest filled and the lowest empty state are means over any states that are degenerate with them. Those within 0.3 eV can differ, since a flatter band nearby can outweigh that state.", "The rest of the states lies in shells that aren't named, such as most elements' outer s, or in no orbital, as between the atoms. Most metals' empty p shells aren't projected on, so their neighbours' counts and shares take in part of that weight.", "The d shell of U is wide enough to take in part of the neighbours' states, so its weight in the filled states can be too high.", "These states are calculated without spin–orbit coupling, which would split I 5p and Rb 4p.", "The remaining notes are on the crystal's structure and ground state.", "Where empty 5f levels set the gap, that in r²SCAN+rVV10 can be far narrower than a hybrid functional's, and we haven't tested it against measurement.", "With spin–orbit coupling a gap in r²SCAN+rVV10 is usually too narrow, so it needn't be nearer the real one than the gap without."], "structure": {"cell": {"a": 12.366, "b": 8.461, "c": 6.387, "beta": 97.51}, "sites": [["Rb", "4i", 0.3461, 0, 0.196], ["U", "2a", 0, 0, 0], ["O", "4i", 0.1168, 0, 0.8665], ["I", "8j", 0.1129, 0.2591, 0.2815]], "relaxed_in": "r²SCAN+rVV10", "starting_structure": "a calculated one from the Alexandria database"}, "values": {"filled_shells": {"Rb 4p": {"electrons_per_atom": 6.0, "centre_eV": -9.92, "lower_mark_eV": -10.0, "upper_mark_eV": -9.9}, "U 6d": {"electrons_per_atom": 2.2, "centre_eV": -3.68, "lower_mark_eV": -9.1, "upper_mark_eV": -1.4}, "U 5f": {"electrons_per_atom": 2.8, "centre_eV": -2.46, "lower_mark_eV": -3.5, "upper_mark_eV": -0.7}, "O 2p": {"electrons_per_atom": 4.2, "centre_eV": -3.73, "lower_mark_eV": -4.2, "upper_mark_eV": -2.4}, "I 5p": {"electrons_per_atom": 5.4, "centre_eV": -1.15, "lower_mark_eV": -2.1, "upper_mark_eV": -0.4}}, "shares_within_0.3_eV_of_the_valence_band_top_percent": {"I 5p": 97, "U 5f": 1, "O 2p": 1, "the rest": 1}, "shares_within_0.3_eV_of_the_conduction_band_bottom_percent": {"U 5f": 92, "I 5p": 7, "the rest": 1}, "shares_of_the_highest_filled_state_percent": {"I 5p": 99}, "shares_of_the_lowest_empty_state_percent": {"U 5f": 100}}, "ground_state": {"method": "r²SCAN+rVV10", "program": "our DFT code", "energy_above_hull_meV_per_atom": 67, "magnetic_order": "none"}, "notes_on_the_results": {"notes": ["The highest energy at which Rb 4p holds most of the states is −9.79 eV, and the next band begins 5.55 eV above that."]}, "run_times": {"this_property": ["Our DFT code, r²SCAN+rVV10 single point with density of states (9 atoms, 4×4×4 k-mesh, 576-point k-mesh for the density of states): 52 s on 16 vCPUs (Intel Xeon)."]}}